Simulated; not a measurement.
{"formula": "LaNi2BiSb", "space_group": "P4/nmm", "property": "relaxed structure and formation energy", "method": {"name": "r²SCAN", "program": "dft", "known_error": "On compounds other than oxides and halides in our tests, it missed measured formation enthalpies by 0.06 eV per atom and volumes by 1.6% on average. Its competing phases and elements may have used any of our builds. Put on one zero, their energies agreed within 0.13 meV per atom in nine of ten, but about one magnetic run in fifty ended in another state."}, "notes": ["A learned potential took the relaxation's first steps, and DFT finished it. No distortion of lower symmetry was looked for, except any that an order of spins or orbitals brings, so the crystal may be unstable against one.", "The values with spin–orbit coupling rest on a further run, with no atom moved. All the others leave it out. In our tests on four compounds of Pb, formation energies lay 0.12 eV per atom below measured enthalpies on average without the coupling, and 0.03 below with it.", "The hull is built from a list of measured and predicted phases of these elements, in the same method. Most of those were relaxed by a learned potential and then loosely by DFT, which in a few left the potential's cell as it was.", "In our tests the cohesive energies of 22 transition metals missed by 0.4 eV per atom on average, and a compound carries its elements' errors in proportion.", "Without spin–orbit coupling, which lowers free atoms of Tl, Pb, Bi and Po, the cohesive energy is too high.", "The states at the Fermi level are averaged over about 0.1 eV.", "A label such as Ni1 counts that element's sites, in the structure's order.", "Our list of phases has no other structure of this formula, so none was compared."], "structure": {"origin_choice": 2, "cell": {"a": 4.567, "c": 10.149}, "sites": [["La", "2c", 0.25, 0.25, 0.2269], ["Ni", "2a", 0.75, 0.25, 0], ["Ni", "2c", 0.25, 0.25, 0.6334], ["Bi", "2b", 0.75, 0.25, 0.5], ["Sb", "2c", 0.25, 0.25, 0.8784]], "relaxed_in": "r²SCAN", "before_relaxation": {"source": "a calculated one from the Open Quantum Materials Database", "space_group": "P4/nmm", "origin_choice": 2, "cell": {"a": 4.58, "c": 10.183}, "sites": [["La", "2c", 0.25, 0.25, 0.2282], ["Ni", "2a", 0.75, 0.25, 0], ["Ni", "2c", 0.25, 0.25, 0.6344], ["Bi", "2b", 0.75, 0.25, 0.5], ["Sb", "2c", 0.25, 0.25, 0.8786]]}}, "values": {"formation_energy_eV_per_atom": -0.6, "energy_above_hull_meV_per_atom": 33, "cohesive_energy_eV_per_atom": 4.21, "band_gap_eV": 0.0, "states_at_fermi_level_per_eV_per_atom": 0.48, "unenhanced_sommerfeld_coefficient_mJ_per_K2_per_mol_of_atoms": 1.14, "density_g_per_cm3": 9.21, "volume_Å3_per_atom": 21.17, "magnetic_order": "none", "formation_energy_with_spin_orbit_eV_per_atom": -0.578, "band_gap_with_spin_orbit_eV": 0.0, "states_at_fermi_level_with_spin_orbit_per_eV_per_atom": 0.46, "dimensions_of_bonding": 3, "is_polar": false, "nearest_neighbours_Å": {"Ni–Sb": 2.49, "Ni–Bi": 2.65, "La–Ni": 3.24}, "neighbours": {"La": "8 Ni (4 at 3.24 and 4 at 3.53 Å), 5 Sb (4 at 3.40 and 1 at 3.54 Å) and 4 Bi at 3.59 Å", "Ni1": "4 Sb at 2.60 Å, 4 Ni at 3.23 Å and 4 La at 3.24 Å", "Ni2": "1 Sb at 2.49 Å, 4 Bi at 2.65 Å and 4 La at 3.53 Å", "Bi": "4 Ni at 2.65 Å, 4 Bi at 3.23 Å and 4 La at 3.59 Å [distorted cuboctahedron]", "Sb": "5 Ni (1 at 2.49 and 4 at 2.60 Å) and 5 La (4 at 3.40 and 1 at 3.54 Å)"}, "lowest_mixture_of_other_formulas": [{"formula": "LaNi2Sb2", "space_group": "P4/nmm", "share_of_atoms": 0.5, "formation_energy_eV_per_atom": -0.742, "structure_is_by_analogy": true}, {"formula": "LaBi", "space_group": "Fm-3m", "share_of_atoms": 0.2, "formation_energy_eV_per_atom": -1.312, "structure_is_from": "the Materials Project"}, {"formula": "Ni", "share_of_atoms": 0.2}, {"formula": "Bi", "share_of_atoms": 0.1}], "energy_above_that_mixture_meV_per_atom": 33}, "notes_on_the_results": {"notes": ["The formation energy is relative to double hcp La, ferromagnetic fcc Ni, rhombohedral Bi and rhombohedral Sb.", "No lower state came from starting with parallel or opposed spins."]}, "run_times": {"relaxation_and_ground_state": ["The learned potential PET-OMat, first guess at the structure, which DFT may not use (10 atoms): 10 s on 4 vCPUs (AMD EPYC).", "r²SCAN single point, 9 runs: from 12 s (10 atoms, 144 k-points, light settings) to 32 s (10 atoms, 144 k-points, spin-polarised, light settings) on 4 vCPUs (AMD EPYC), summing to 3.0 min.", "r²SCAN single point, 2 runs (20 atoms, 72 k-points, spin-polarised, light settings): 9 to 16 s each on 16 vCPUs (AMD EPYC).", "r²SCAN relaxation (10 atoms, 192 k-points, 6 steps): 15 s on 16 vCPUs (AMD EPYC).", "r²SCAN single point with band energies (10 atoms, 216 k-points, bands at 121 k-points): 7 s on 16 vCPUs (AMD EPYC).", "r²SCAN single point with density of states (10 atoms, 147 k-points, 1,176-point k-mesh for the density of states): 11 s on 16 vCPUs (AMD EPYC).", "r²SCAN+SOC single point with density of states (10 atoms, 147 k-points, 1,176-point k-mesh for the density of states): 31 s on 16 vCPUs (AMD EPYC).", "Together these used 36 vCPU-minutes."]}}